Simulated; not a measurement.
{"subject": "A step of wet etching: the In–As bond of In(OH)₂(H₂O)–AsH₂, attacked in water by H₂O₂, as an oxidant, with 2 further water molecules", "context": "The cluster is a free molecule that stands for one site of InAs, with no lattice to hold it. A metal starts with at most four neighbours here, fewer than it has in many solids, and so may react far more easily than its film. Its levels include its uptake of water, which is taken to be fast, so they aren't like for like with a nonmetal's. It can take up only the case's own few waters, which it shares with any second metal, so it may still have too few. The etchant is met in peroxide baths. Clusters and etchants are crossed systematically, so this needn't be a workable etch, and one step's rate isn't a film's etch rate.", "cluster_smiles": "[OH][In:1]([OH])(<-[OH2])[AsH2:2]", "etchant_smiles": "[OH:3][OH:4]", "numbered_atoms": "1 is the centre, 2 leaves it, and 3 or an atom like it attacks, and parts from 4. Protons on N, O, S and halogens are free to move, so the names are of the starting forms.", "total_charge": 0, "method": {"search": "A learned potential (OrbMol-v2), with a correction for the solvent that we fitted to DFT, searched at random for the complexes, intermediates and saddles, with protons passing directly or by way of the other molecules. It kept only paths on which the named etchant breaks the named bond, though a water may bind the centre too, and which leave the cluster's other bonds whole. So an attack by another of the molecules, on another bond or on a capping group may be faster. Most of that search ran on a quicker network that we taught to copy the potential, which then refined the lowest. A second search tried more of the waters on each metal, and other ways of sharing them and their protons, at the minima and saddles of the likelier paths, and a third did so again at those that then seemed to decide the barrier. DFT converged those that seemed clearly lower, and ωB97M-V chose among them. B3LYP-D4 binds each of a metal's ligands about 10 kJ/mol more weakly than ωB97M-V. That, and its liking for H₃O⁺, were then allowed for in choosing those forms, the paths and the side wells. A further search sought only a 1,2-shift, in which the oxidant's O binds one end of the bond, and the other end moves on to it as the oxidant splits. All structures are closed shells, so no path by way of radicals, or of the solid's own electrons and holes, was searched.", "structures_and_vibrations": "B3LYP-D4 in PySCF, in a C-PCM continuum of water with SMD's radii (but at least 2 Å for metals), then converged the lowest candidates, followed each saddle downhill to both its ends by relaxations in short steps, and gave the vibrations, by differences of its forces. Its basis is def2-SVP on H to F, and def2-TZVP on heavier atoms without the main groups' f functions, with diffuse functions on N, chalcogens and halogens. Every structure, vibration and energy here is from DFT or beyond. ", "energies": "Final energies are single points by PySCF, in the def2-TZVPD basis with density fitting, in SMD's continuum of water at 25 °C, with SMD18's radii for Br and I and at least 2 Å for each metal. Elements past Kr have def2's scalar-relativistic core potentials, and there is no other relativity, no spin–orbit coupling and no counterpoise correction. The second continuum is C-PCM, with 1.2 times the van der Waals radii (1.32 Å for H, and at least 2.4 Å for metals) and no surface tensions. The values in a vacuum are on the same structures. There most ions with two or more negative charges don't bind their last electrons, which only the basis holds in. CCSD(T) is a composite estimate of its basis limit in a vacuum, with ωB97M-V's solvation energy added: Hartree–Fock in quadruple zeta, MP2's correlation extrapolated from triple and quadruple zeta (both by PySCF), and Psi4's DLPNO-CCSD(T) less its local MP2 in triple zeta, with its normal cut-offs, but for a tight one on pairs and looser ones on triples. The bases are jun-cc-pV(n+d)Z for H, B to F and Al to Cl, cc-pwCVnZ for the d block, and aug-cc-pwCVnZ less its highest diffuse shell for the heavier p block, with core potentials from Cu on. The d block's outer cores and the heavier p block's d shells are correlated, and other cores are frozen. On 14 small reactions of ours, the local approximation was 0.014 eV (0.6% of their mean size) from canonical CCSD(T) on average, and at most 0.04 eV (3%), and bound every complex a little too weakly. ωB97M-V was repeated in def2-QZVPPD, as a check of the basis. Psi4 repeated ωB97M-V as a second code, with PCMSolver's IEF-PCM on the same spheres, in the median of five tilings. It began from PySCF's orbitals in a small basis, and took from PySCF SMD's surface tensions and any core potentials' integrals.", "charges_and_bond_orders": "Charges, Wiberg's bond orders (both in intrinsic atomic orbitals) and frontier levels are ωB97M-V's in SMD. Atoms are numbered by their lines in that point's own structure, and angles are in degrees.", "free_energies": "A free energy adds to each method's energy the zero-point and thermal terms of a rigid rotor and harmonic oscillator, with Grimme's free-rotor entropy for soft modes, at 1 mol/L. Each state is the lowest arrangement that was found for it, with no symmetry number or entropy of conformers, so values are for one bond. Changes of conformer and of hydrogen bonds, the moves of protons away from an intermediate's centre or within the reactants' and products' complexes, and a metal's uptake of water are all taken to be fast.", "barriers_and_rates": "The barrier is the largest rise in free energy along the path, from the separate reactants, their complex, or any intermediate that is reached before that rise's top. B3LYP-D4, with estimated thermal terms, judges which minima off the path are so reached. But where such a minimum seemed deep enough to raise the barrier, and its way in lay within about 30 kJ/mol of that top, ωB97M-V at 25 °C settles it for all methods. Every method's barrier is along the path that is lowest by ωB97M-V, which needn't be its own lowest. Rates are Eyring's, with no tunnelling or recrossing. The continuum is that of pure water at 25 °C at every temperature, which is a rough stand-in for a hot or concentrated bath, and its own entropy is counted in the energy. Bringing molecules together costs a gas's entropy here, so a barrier from the separate reactants probably grows too fast with temperature, by roughly 15 kJ/mol in 100 K, and these rates give no reliable activation energy."}, "known_errors": "These calculations missed their check against measurements, in every method. On 31 measured rates of molecules in water, ωB97M-V's barriers are 13 kJ/mol (17%) off on average, which is over a hundredfold in rate. It orders 49 of 53 clearly different pairs of molecules' rates rightly, but its differences are about as far off as the measured ones are large. Against 19 etch rates of Si, Ge and their compounds, each taken as one site's barrier, it's 27 kJ/mol (30%) off, and orders only 16 of 21 clear pairs rightly, so it doesn't predict selectivities. Its 22 activation energies are 30 kJ/mol (51%) too low on average. No molecule tested an oxidation, fluoride's attack on Si, or any bond of Si or Ge but Si–O, and nothing tested HfO₂, ZrO₂, a low-k film or any III–V compound but AlN. For metals, ωB97M-V's barriers are 15 kJ/mol (29%) too low on average for eight exchanges on dissolved Al and Ga. Against nine etch rates of metals' oxides they are 44 (54%) too low, and order only 8 of 14 clear pairs rightly. In our oxidations by peroxides, ωB97M-V is on average 14 kJ/mol (about 12% of the barrier) above CCSD(T) at 100 highest saddles whose O–O is over 1.7 Å, by up to 49, but on average level with it at 292 shorter ones. So a barrier with a long O–O is probably too high, and its choice between two mechanisms with unlike O–O lengths is unreliable. The products' complex is the lowest oxidised form that was found, which may lie further steps beyond the last saddle. In our own tests, three new searches in place of the one, with an earlier and less thorough way of following them up, moved 102 barriers by 4 kJ/mol (6%) on average, 13 of them by over 10, and by at most 26. Converging and vibrating the structures again in a triple-zeta basis on every atom moved 21 smaller cases' barriers by 1.2 kJ/mol (1.4%) on average, and by at most 4. The forces leave out the grid's response. Adding it, on a finer grid, moved 34 structures' free energies by 0.3 kJ/mol on average (0.4% of a typical barrier), and by at most 3.", "separate_reactants": {"about": "The zero of every level is the cluster alone at 1 mol/L, and the etchant together with its waters at 1 mol/L, each in the continuum. Its metal has taken up no more water there, so the other levels include any that it then binds. The etchant's waters are arranged as in a further search, for forms with fewer hydrogen bonds, whose softer vibrations lower the free energy. ", "cluster": {"centre": "In2", "centre's_charge": 1.33, "centre's_neighbours": [{"atoms": "In2–As5", "group": "AsH₂, which leaves", "length_ang": 2.59, "bond_order": 0.94, "charge": -0.16}, {"atoms": "In2–O1", "group": "OH", "length_ang": 2.078, "bond_order": 0.55, "charge": -1.02, "hydrogen_bonds_accepted": 0, "angle_from_the_leaving_atom": 128}, {"atoms": "In2–O3", "group": "OH₂", "length_ang": 2.346, "bond_order": 0.23, "charge": -0.73, "hydrogen_bonds_accepted": 0, "angle_from_the_leaving_atom": 106}, {"atoms": "In2–O4", "group": "OH", "length_ang": 2.08, "bond_order": 0.55, "charge": -1.02, "hydrogen_bonds_accepted": 0, "angle_from_the_leaving_atom": 128}], "highest_filled_eV": -8.872, "lowest_empty_eV": 0.272}, "etchant_with_its_waters": {"molecules": "H₂O₂ + 2 H₂O", "highest_filled_eV": -10.592, "imaginary_modes_counted_as_real_per_cm": ["34i"]}}, "mechanism": "oxidation in several steps", "lowest_path_found": [{"point": "the reactants' complex", "molecules": "AsInH₆O₃ + H₂O₂ + 2 H₂O", "free_energy_at_25_C_kJ_per_mol": {"ωB97M-V": -2.4, "PBE0-D3(BJ)": -13.6, "r²SCAN-D4": -18.5, "LC-ωPBE-D3(BJ)": -1.3, "ωB97M-V in C-PCM": -10.2}, "energy_without_thermal_terms_by_ωB97M-V_kJ_per_mol": -78.5, "centre": "In2", "centre's_charge": 1.32, "centre's_neighbours": [{"atoms": "In2–As5", "group": "AsH₂, which leaves", "length_ang": 2.584, "bond_order": 0.98, "charge": -0.12}, {"atoms": "In2–O1", "group": "OH", "length_ang": 2.105, "bond_order": 0.49, "charge": -0.94, "hydrogen_bonds_accepted": 1, "angle_from_the_leaving_atom": 126}, {"atoms": "In2–O3", "group": "OH", "length_ang": 2.12, "bond_order": 0.46, "charge": -0.89, "hydrogen_bonds_accepted": 2, "angle_from_the_leaving_atom": 126}, {"atoms": "In2–O4", "group": "OH₂", "length_ang": 2.245, "bond_order": 0.3, "charge": -0.75, "hydrogen_bonds_accepted": 0, "angle_from_the_leaving_atom": 112}], "imaginary_modes_counted_as_real_per_cm": ["4i"]}, {"point": "saddle 1", "what": "Between the two ends of its descents, In2–O7 forms and H11 moves from O7 to O3.", "unstable_mode_per_cm": "671i", "that_mode_mostly_changes": ["O7–H11", "O3–H11"], "free_energy_at_25_C_kJ_per_mol": {"ωB97M-V": 37.9, "PBE0-D3(BJ)": 28.7, "r²SCAN-D4": 17.3, "LC-ωPBE-D3(BJ)": 41.2, "ωB97M-V in C-PCM": 32.2}, "energy_without_thermal_terms_by_ωB97M-V_kJ_per_mol": -30.9, "centre": "In2", "centre's_charge": 1.29, "centre's_neighbours": [{"atoms": "In2–As5", "group": "AsH₂, which leaves", "length_ang": 2.58, "bond_order": 1.0, "charge": -0.1}, {"atoms": "In2–O1", "group": "OH₂", "length_ang": 2.318, "bond_order": 0.26, "charge": -0.74, "hydrogen_bonds_accepted": 0, "angle_from_the_leaving_atom": 107}, {"atoms": "In2–O3", "group": "OH₂", "length_ang": 2.188, "bond_order": 0.36, "charge": -0.84, "hydrogen_bonds_accepted": 0, "angle_from_the_leaving_atom": 125}, {"atoms": "In2–O4", "group": "OH", "length_ang": 2.112, "bond_order": 0.47, "charge": -0.9, "hydrogen_bonds_accepted": 2, "angle_from_the_leaving_atom": 132}, {"atoms": "In2–O7", "group": "O(O)", "length_ang": 2.661, "bond_order": 0.17, "charge": -0.58, "hydrogen_bonds_accepted": 1, "angle_from_the_leaving_atom": 107}], "other_changing_bonds": [{"atoms": "O3–H11", "length_ang": 1.139, "bond_order": 0.5}, {"atoms": "O7–H11", "length_ang": 1.308, "bond_order": 0.34}], "other_imaginary_modes_counted_as_real_per_cm": ["34i"]}, {"point": "intermediate 1", "what": "an intermediate with the bond whole, and a new group other than water on the metal", "molecules": "AsInH₈O₅ + 2 H₂O", "free_energy_at_25_C_kJ_per_mol": {"ωB97M-V": 1.0, "PBE0-D3(BJ)": -2.5, "r²SCAN-D4": -15.3, "LC-ωPBE-D3(BJ)": 6.2, "ωB97M-V in C-PCM": -12.0}, "energy_without_thermal_terms_by_ωB97M-V_kJ_per_mol": -76.0, "centre": "In2", "centre's_charge": 1.28, "centre's_neighbours": [{"atoms": "In2–As5", "group": "AsH₂, which leaves", "length_ang": 2.591, "bond_order": 0.96, "charge": -0.15}, {"atoms": "In2–O1", "group": "OH₂", "length_ang": 2.396, "bond_order": 0.23, "charge": -0.75, "hydrogen_bonds_accepted": 0, "angle_from_the_leaving_atom": 99}, {"atoms": "In2–O3", "group": "OH", "length_ang": 2.099, "bond_order": 0.5, "charge": -0.95, "hydrogen_bonds_accepted": 1, "angle_from_the_leaving_atom": 131}, {"atoms": "In2–O6", "group": "O(O)", "length_ang": 2.179, "bond_order": 0.42, "charge": -0.58, "hydrogen_bonds_accepted": 1, "angle_from_the_leaving_atom": 127}, {"atoms": "In2–O8", "group": "OH₂", "length_ang": 2.415, "bond_order": 0.21, "charge": -0.75, "hydrogen_bonds_accepted": 0, "angle_from_the_leaving_atom": 100}]}, {"point": "saddle 2", "what": "Between the two ends of its descents, As5–O6 forms, In2–As5 breaks, O6–O7 breaks and H18 moves from O8 to O7.", "unstable_mode_per_cm": "558i", "that_mode_mostly_changes": ["O6–O7", "As5–O6"], "free_energy_at_25_C_kJ_per_mol": {"ωB97M-V": 123.0, "PBE0-D3(BJ)": 106.8, "r²SCAN-D4": 54.8, "LC-ωPBE-D3(BJ)": 152.2, "ωB97M-V in C-PCM": 109.8}, "energy_without_thermal_terms_by_ωB97M-V_kJ_per_mol": 59.1, "centre": "In2", "centre's_charge": 1.41, "centre's_neighbours": [{"atoms": "In2–As5", "group": "AsH₂, which leaves", "length_ang": 2.801, "bond_order": 0.53, "charge": -0.12}, {"atoms": "In2–O1", "group": "OH₂", "length_ang": 2.375, "bond_order": 0.23, "charge": -0.72, "hydrogen_bonds_accepted": 0, "angle_from_the_leaving_atom": 97}, {"atoms": "In2–O3", "group": "OH", "length_ang": 2.064, "bond_order": 0.58, "charge": -0.99, "hydrogen_bonds_accepted": 0, "angle_from_the_leaving_atom": 122}, {"atoms": "In2–O4", "group": "OH₂", "length_ang": 2.339, "bond_order": 0.25, "charge": -0.74, "hydrogen_bonds_accepted": 0, "angle_from_the_leaving_atom": 98}, {"atoms": "In2–O6", "group": "O(O)", "length_ang": 2.121, "bond_order": 0.43, "charge": -0.6, "hydrogen_bonds_accepted": 1, "angle_from_the_leaving_atom": 60}, {"atoms": "In2–O8", "group": "OH₂", "length_ang": 2.3, "bond_order": 0.26, "charge": -0.76, "hydrogen_bonds_accepted": 0, "angle_from_the_leaving_atom": 140}], "other_changing_bonds": [{"atoms": "As5–O6", "length_ang": 2.534, "bond_order": 0.34}, {"atoms": "O6–O7", "length_ang": 1.828, "bond_order": 0.61}]}, {"point": "the products' complex", "molecules": "AsInH₈O₅ + 2 H₂O", "free_energy_at_25_C_kJ_per_mol": {"ωB97M-V": -266.3, "PBE0-D3(BJ)": -250.1, "r²SCAN-D4": -267.8, "LC-ωPBE-D3(BJ)": -267.8, "ωB97M-V in C-PCM": -266.2}, "energy_without_thermal_terms_by_ωB97M-V_kJ_per_mol": -334.6, "centre": "In2", "centre's_charge": 1.57, "centre's_neighbours": [{"atoms": "In2–As5", "group": "AsH₂(O), which leaves", "length_ang": 3.459, "bond_order": 0.06, "charge": 0.57}, {"atoms": "In2–O1", "group": "OH₂", "length_ang": 2.346, "bond_order": 0.24, "charge": -0.72, "hydrogen_bonds_accepted": 0}, {"atoms": "In2–O3", "group": "OH", "length_ang": 2.05, "bond_order": 0.61, "charge": -0.99, "hydrogen_bonds_accepted": 0}, {"atoms": "In2–O4", "group": "OH₂", "length_ang": 2.307, "bond_order": 0.26, "charge": -0.74, "hydrogen_bonds_accepted": 0}, {"atoms": "In2–O6", "group": "O(As)", "length_ang": 2.09, "bond_order": 0.47, "charge": -0.95, "hydrogen_bonds_accepted": 2}, {"atoms": "In2–O8", "group": "OH", "length_ang": 2.073, "bond_order": 0.55, "charge": -0.97, "hydrogen_bonds_accepted": 1}]}], "barrier": {"at_25_C_kJ_per_mol": {"ωB97M-V": 125.4, "PBE0-D3(BJ)": 120.4, "r²SCAN-D4": 73.4, "LC-ωPBE-D3(BJ)": 153.5, "ωB97M-V in C-PCM": 121.8}, "range_over_the_methods_kJ_per_mol": 80.1, "that_range_as_percent_of_ωB97M-V's_barrier": 64, "by_ωB97M-V_it_runs": "from the reactants' complex to saddle 2", "its_parts_by_ωB97M-V_kJ_per_mol": {"energy_in_a_vacuum": 140.9, "the_continuum": -3.3, "zero_point_energy": -11.3, "thermal_enthalpy": 4.0, "minus_T_times_entropy": -4.9}, "the_same_rise_by_the_structures'_B3LYP-D4_kJ_per_mol": 114.2, "the_same_rise_in_repeats_kJ_per_mol": {"ωB97M-V/def2-QZVPPD": 125.3, "ωB97M-V by Psi4": 124.6}}, "rates": [{"celsius": 25, "barrier_by_ωB97M-V_kJ_per_mol": 125.4, "log10_of_the_rate_per_second_with_1_mol_per_L_of_etchant": {"ωB97M-V": -9.2, "PBE0-D3(BJ)": -8.3, "r²SCAN-D4": -0.1, "LC-ωPBE-D3(BJ)": -14.1, "ωB97M-V in C-PCM": -8.6}}, {"celsius": 80, "barrier_by_ωB97M-V_kJ_per_mol": 134.6, "log10_of_the_rate_per_second_with_1_mol_per_L_of_etchant": {"ωB97M-V": -7.0, "PBE0-D3(BJ)": -4.8, "r²SCAN-D4": 2.1, "LC-ωPBE-D3(BJ)": -11.4, "ωB97M-V in C-PCM": -5.1}}], "another_path": {"mechanism": "oxidation in several steps", "points": ["the reactants' complex", {"point": "saddle 3", "what": "Between the two ends of its descents, As5–O7 forms, O6–O7 breaks, H12 moves from O4 to O8 and H19 moves from O8 to O6.", "unstable_mode_per_cm": "548i", "that_mode_mostly_changes": ["O6–O7", "As5–O7"], "free_energy_at_25_C_kJ_per_mol": {"ωB97M-V": 123.3, "PBE0-D3(BJ)": 91.4, "r²SCAN-D4": 58.7, "LC-ωPBE-D3(BJ)": 140.1, "ωB97M-V in C-PCM": 123.4}, "energy_without_thermal_terms_by_ωB97M-V_kJ_per_mol": 61.4, "centre": "In2", "centre's_charge": 1.35, "centre's_neighbours": [{"atoms": "In2–As5", "group": "AsH₂(O), which leaves", "length_ang": 2.587, "bond_order": 0.87, "charge": 0.06}, {"atoms": "In2–O1", "group": "OH", "length_ang": 2.092, "bond_order": 0.51, "charge": -0.95, "hydrogen_bonds_accepted": 1, "angle_from_the_leaving_atom": 113}, {"atoms": "In2–O3", "group": "OH", "length_ang": 2.061, "bond_order": 0.59, "charge": -0.99, "hydrogen_bonds_accepted": 0, "angle_from_the_leaving_atom": 137}, {"atoms": "In2–O4", "group": "OH₂", "length_ang": 2.29, "bond_order": 0.27, "charge": -0.75, "hydrogen_bonds_accepted": 0, "angle_from_the_leaving_atom": 96}], "other_changing_bonds": [{"atoms": "As5–O7", "length_ang": 2.366, "bond_order": 0.33}, {"atoms": "O6–O7", "length_ang": 1.766, "bond_order": 0.69}]}, {"point": "intermediate 2", "what": "an intermediate with the bond whole, and no new group other than water on the metal, after the oxidant has split", "molecules": "AsInH₈O₅ + 2 H₂O", "free_energy_at_25_C_kJ_per_mol": {"ωB97M-V": -255.4, "PBE0-D3(BJ)": -250.9, "r²SCAN-D4": -260.9, "LC-ωPBE-D3(BJ)": -266.7, "ωB97M-V in C-PCM": -242.4}, "energy_without_thermal_terms_by_ωB97M-V_kJ_per_mol": -326.6, "centre": "In2", "centre's_charge": 1.46, "centre's_neighbours": [{"atoms": "In2–As5", "group": "AsH₂(O), which leaves", "length_ang": 2.795, "bond_order": 0.49, "charge": 0.75}, {"atoms": "In2–O1", "group": "OH", "length_ang": 2.089, "bond_order": 0.51, "charge": -0.95, "hydrogen_bonds_accepted": 1, "angle_from_the_leaving_atom": 92}, {"atoms": "In2–O3", "group": "OH₂", "length_ang": 2.375, "bond_order": 0.22, "charge": -0.72, "hydrogen_bonds_accepted": 0, "angle_from_the_leaving_atom": 179}, {"atoms": "In2–O4", "group": "OH", "length_ang": 2.086, "bond_order": 0.52, "charge": -0.95, "hydrogen_bonds_accepted": 1, "angle_from_the_leaving_atom": 92}, {"atoms": "In2–O8", "group": "OH", "length_ang": 2.07, "bond_order": 0.58, "charge": -1.0, "hydrogen_bonds_accepted": 0, "angle_from_the_leaving_atom": 97}]}, {"point": "saddle 4", "what": "Between the two ends of its descents, In2–As5 breaks.", "unstable_mode_per_cm": "59i", "that_mode_mostly_changes": ["In2–As5"], "free_energy_at_25_C_kJ_per_mol": {"ωB97M-V": -248.1, "PBE0-D3(BJ)": -240.6, "r²SCAN-D4": -250.7, "LC-ωPBE-D3(BJ)": -253.6, "ωB97M-V in C-PCM": -246.2}, "energy_without_thermal_terms_by_ωB97M-V_kJ_per_mol": -316.2, "centre": "In2", "centre's_charge": 1.56, "centre's_neighbours": [{"atoms": "In2–As5", "group": "AsH₂(O), which leaves", "length_ang": 3.371, "bond_order": 0.2, "charge": 0.63}, {"atoms": "In2–O1", "group": "OH", "length_ang": 2.068, "bond_order": 0.54, "charge": -0.95, "hydrogen_bonds_accepted": 1, "angle_from_the_leaving_atom": 75}, {"atoms": "In2–O3", "group": "OH", "length_ang": 2.048, "bond_order": 0.61, "charge": -0.99, "hydrogen_bonds_accepted": 0, "angle_from_the_leaving_atom": 87}, {"atoms": "In2–O4", "group": "OH", "length_ang": 2.063, "bond_order": 0.54, "charge": -0.94, "hydrogen_bonds_accepted": 1, "angle_from_the_leaving_atom": 85}, {"atoms": "In2–O8", "group": "OH₂", "length_ang": 2.227, "bond_order": 0.31, "charge": -0.74, "hydrogen_bonds_accepted": 0, "angle_from_the_leaving_atom": 176}]}, "the products' complex"], "barrier_at_25_C_kJ_per_mol": {"ωB97M-V": 125.7, "PBE0-D3(BJ)": 105.0, "r²SCAN-D4": 77.2, "LC-ωPBE-D3(BJ)": 141.4, "ωB97M-V in C-PCM": 135.4}}, "net_reaction": {"about": "That bond's reaction with the neutral reagent, between separate molecules in the continuum with no explicit water, each at 1 mol/L but for water, which is pure. The form of [OH][In]([OH])(<-[OH2])[O][AsH2] that is used has OH(As)(In) and OH(In) in place of the named form's O(As)(In) and OH₂(In), since none was found that is clearly lower by ωB97M-V. The path's own products may differ from these, as by taking up water. Against eight measured equilibria, ωB97M-V's net reactions are 28 kJ/mol (109%) too favourable for the four in which HF replaces a borate's OH, and 6 (47%) off on average for the rest.", "smiles": "OO + [OH][In]([OH])(<-[OH2])[AsH2] >> O + [OH][In]([OH])(<-[OH2])[O][AsH2]", "free_energy_at_25_C_kJ_per_mol": {"ωB97M-V": -264.9, "PBE0-D3(BJ)": -246.2, "r²SCAN-D4": -252.5, "LC-ωPBE-D3(BJ)": -268.7, "CCSD(T)": -273.3, "ωB97M-V in C-PCM": -247.3}, "energy_without_thermal_terms_by_ωB97M-V_kJ_per_mol": -275.0}, "other_saddles_or_held_points": {"about": "These are the structures' own B3LYP-D4 energies, with no thermal terms, above the reactants' complex. None is on the paths above.", "list": [{"between": ["intermediate 2", "an intermediate with the bond whole, and no new group other than water on the metal, after the oxidant has split"], "is_a_saddle": true, "energy_kJ_per_mol": -200.9, "changing_bonds_ang": ["O–H 1.30", "O–H 1.45", "O–H 1.14", "O–H 1.06"]}]}, "starts_in_the_search": 14097, "series": ["In(OH)₂(H₂O) bound to an element of group V, in which what changes is the group that leaves", "M(OH)₂(H₂O)–AsH₂, in which what changes is the element M", "In(OH)₂(H₂O)–AsH₂ with each etchant"], "structures_ang": {"the separate cluster": ["O -0.539 2.284 -0.703", "In -0.107 0.570 0.389", "O -0.529 -0.839 -1.438", "O -1.982 0.349 1.265", "As 2.180 -0.184 1.342", "H 0.273 2.638 -1.095", "H -0.407 -1.780 -1.226", "H -1.444 -0.767 -1.762", "H -1.946 -0.334 1.951", "H 2.767 -0.292 -0.064", "H 1.734 -1.646 1.341"], "the reactants' complex": ["O -1.868 1.266 0.689", "In -0.349 1.318 -0.767", "O -0.062 -0.764 -1.048", "O 1.161 1.478 0.886", "As -0.009 3.152 -2.555", "O -1.628 -1.059 1.754", "O -1.757 -1.932 0.606", "O 1.070 -0.758 2.249", "O 2.060 -2.002 0.002", "H -2.733 1.457 0.294", "H -0.218 -0.999 -1.975", "H 1.490 -1.326 1.559", "H 1.173 0.641 1.460", "H 0.627 2.154 -3.521", "H -1.408 2.908 -3.119", "H -1.816 -0.130 1.363", "H -1.099 -1.543 -0.053", "H 0.102 -0.935 2.150", "H 2.070 1.603 0.567", "H 1.909 -2.956 -0.077", "H 1.286 -1.575 -0.464"], "saddle 1": ["O 1.134 0.983 -1.537", "In -0.602 -0.474 -1.051", "O 0.805 -1.591 0.198", "O -1.345 0.828 0.438", "As -1.572 -1.284 -3.300", "O -1.825 -1.349 1.947", "O -1.434 -2.183 0.811", "O 2.149 0.101 1.915", "O 0.839 2.246 0.818", "H 1.184 1.626 -0.781", "H -0.148 -1.994 0.675", "H 0.967 1.513 -2.333", "H -1.758 -0.439 1.553", "H -1.653 -2.719 -2.785", "H -0.165 -1.491 -3.855", "H 1.733 0.955 1.650", "H 1.282 -1.011 0.844", "H 1.886 -0.031 2.838", "H -2.138 1.285 0.118", "H 0.746 3.178 1.066", "H -0.083 1.852 0.770"], "intermediate 1": ["O 1.070 -1.706 1.042", "In 1.090 0.301 -0.266", "O 0.413 -0.869 -1.873", "O -2.218 -0.762 -1.667", "As 3.460 1.145 0.353", "O -0.777 0.759 0.759", "O -1.755 1.383 -0.121", "O 0.317 2.136 -1.632", "O -1.550 -1.588 1.684", "H 0.143 -1.820 1.387", "H 0.760 -1.770 -1.788", "H -2.514 -1.504 -1.119", "H -1.225 -0.892 -1.771", "H 2.928 2.543 0.665", "H 3.297 0.686 1.801", "H -2.059 0.613 -0.682", "H 1.632 -1.617 1.828", "H -0.588 2.162 -1.232", "H 0.746 2.965 -1.367", "H -1.771 -1.518 2.625", "H -1.399 -0.647 1.372"], "saddle 2": ["O 1.479 1.604 1.648", "In -0.213 0.183 0.777", "O -1.427 0.750 2.346", "O -2.134 -0.689 -0.233", "As 1.289 -2.181 0.831", "O 1.016 -0.327 -0.875", "O 1.021 0.883 -2.245", "O -0.633 1.987 -0.587", "O -0.759 -1.779 -2.265", "H 2.273 1.599 1.088", "H -0.872 0.976 3.109", "H -2.590 -1.331 0.335", "H -1.797 -1.205 -1.017", "H 2.169 -1.456 1.851", "H 0.199 -2.446 1.884", "H 1.908 1.237 -2.072", "H 1.207 2.536 1.694", "H -0.029 1.695 -1.354", "H -1.537 2.002 -0.940", "H -0.573 -2.725 -2.163", "H 0.001 -1.314 -1.811"], "the products' complex": ["O 1.311 1.741 1.522", "In -0.516 0.588 0.610", "O -1.307 0.301 2.480", "O -2.311 -0.556 -0.281", "As 1.827 -1.957 0.590", "O 0.845 -0.711 -0.302", "O 1.482 1.288 -2.141", "O -0.767 2.180 -0.693", "O -0.803 -1.840 -2.080", "H 1.999 1.901 0.854", "H -0.678 0.620 3.145", "H -2.727 -1.152 0.363", "H -1.929 -1.141 -0.995", "H 2.085 -1.161 1.877", "H 0.667 -2.718 1.253", "H 1.477 0.474 -1.587", "H 1.082 2.620 1.868", "H 0.692 1.762 -1.793", "H -1.597 2.071 -1.182", "H -0.762 -2.806 -2.019", "H -0.071 -1.504 -1.488"], "saddle 3": ["O -1.329 0.322 -2.295", "In -2.008 0.102 -0.328", "O -3.949 -0.564 -0.523", "O -1.019 -1.912 0.131", "As -0.623 1.473 1.373", "O 3.259 0.628 2.507", "O 1.600 1.014 2.039", "O 1.514 -1.083 0.203", "O 1.310 0.110 -2.184", "H -1.780 -0.297 -2.890", "H -4.401 -0.510 0.334", "H -0.034 -1.742 0.177", "H -1.149 -2.581 -0.560", "H -1.568 1.575 2.555", "H -0.819 2.887 0.859", "H 3.657 1.437 2.145", "H 1.577 0.258 1.396", "H 1.534 -0.638 -0.692", "H 2.266 -1.694 0.219", "H 1.647 1.018 -2.191", "H 0.313 0.197 -2.276"], "intermediate 2": ["O 0.225 1.302 -1.315", "In 0.011 -0.744 -0.953", "O -1.740 -0.796 -2.556", "O -1.418 -1.326 0.451", "As 2.039 -0.714 0.969", "O -0.423 2.675 0.863", "O 1.497 -0.434 2.662", "O 0.880 -2.113 -2.240", "O -1.022 0.454 2.417", "H -0.335 1.558 -2.064", "H -1.429 -0.651 -3.466", "H -2.294 -1.371 0.038", "H -0.849 1.290 1.920", "H 3.148 0.308 0.851", "H 2.879 -1.949 1.187", "H -0.163 2.188 0.024", "H 0.555 -0.095 2.629", "H -2.414 -0.112 -2.407", "H 1.738 -2.383 -1.879", "H -1.274 -0.200 1.707", "H 0.389 3.111 1.163"], "saddle 4": ["O -1.017 0.264 1.317", "In 0.828 0.374 0.389", "O 2.462 1.319 1.183", "O 0.441 0.159 -1.626", "As -0.542 3.430 0.014", "O -2.067 2.697 0.727", "O -1.068 -1.996 -2.011", "O 1.662 -1.655 0.777", "O -0.072 -3.461 0.019", "H -0.896 0.199 2.277", "H 2.289 2.274 1.176", "H 1.268 0.155 -2.133", "H -1.796 1.778 0.995", "H -1.191 4.019 -1.235", "H -0.591 4.748 0.782", "H -0.485 -1.184 -1.932", "H -0.882 -2.364 -2.888", "H 1.003 -2.388 0.545", "H 1.929 -1.801 1.700", "H -0.780 -3.586 0.669", "H -0.496 -2.980 -0.744"]}, "run_times": ["search by a learned potential (OrbMol-v2) plus a model of solvation, 9 runs (10 to 21 atoms): 40 to 1,439 s each on 16 vCPUs (AMD EPYC, Intel Xeon).", "convergence of saddles, with the descents to their ends, by B3LYP-D4 in C-PCM water, in PySCF, 9 runs (21 atoms): 320 to 1,278 s each on 8 vCPUs (AMD EPYC, Intel Xeon).", "relaxation of the lowest candidates by B3LYP-D4 in C-PCM water, in PySCF, 9 runs (21 atoms): 83 to 371 s each on 8 vCPUs (AMD EPYC, Intel Xeon).", "search by a learned potential (OrbMol-v2) plus a model of solvation, 2 runs (21 atoms): 208 to 344 s each on 32 vCPUs (AMD EPYC, Intel Xeon).", "vibrations by B3LYP-D4 in C-PCM water, in PySCF, 11 runs (12 to 21 atoms): 110 to 575 s each on 16 vCPUs (AMD EPYC, Intel Xeon).", "def2-TZVPD single points in PySCF, in four functionals in SMD water, and in ωB97M-V also in C-PCM and a vacuum, 20 runs (3 to 21 atoms): 18 to 1,239 s each on 4 vCPUs (AMD EPYC, Intel Xeon).", "relaxation of the lowest candidates by B3LYP-D4 in C-PCM water, in PySCF, 6 runs (3 to 12 atoms): 17 to 313 s each on 4 vCPUs (AMD EPYC, Intel Xeon).", "vibrations by B3LYP-D4 in C-PCM water, in PySCF, 4 runs (3 to 11 atoms): 7 to 252 s each on 4 vCPUs (AMD EPYC).", "search by a learned potential (OrbMol-v2) plus a model of solvation, 2 runs (3 to 4 atoms): 10 to 60 s each on 4 vCPUs (AMD EPYC).", "ωB97M-V/def2-QZVPPD single point in SMD water, in PySCF, 8 runs (21 atoms): 253 to 509 s each on 8 vCPUs (AMD EPYC, Intel Xeon).", "ωB97M-V/def2-QZVPPD single point in SMD water, in PySCF, 2 runs (10 to 11 atoms): 40 to 96 s each on 4 vCPUs (Intel Xeon)."]}